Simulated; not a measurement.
{"formula": "Rb6Ti2O7", "space_group": "P2_1/c", "property": "orbital make-up of the electronic states", "method": {"name": "r²SCAN, with Löwdin's projections of the states", "program": "our DFT code", "known_error": "In our tests on 61 crystals, our DFT code and VASP agreed within 0.05 eV on a centre and 1 point on a share nine times in ten, but another choice of orbitals often changes a share by 10 to 60% of itself, and typically moves a centre by 0.1 eV, or by 0.3 for an early metal's d and 0.7 for a metal's p."}, "notes": ["Our DFT code projects the states on free atoms' orbitals, made orthogonal by Löwdin's method, and our own script averages over energy, so counts and shares are approximate.", "A shell's centre is the mean energy of the middle 80% of its filled states, over all its element's atoms, and its marks are the means around their 10% and 90% points. Its count includes its share of the bonds, so a formally empty shell has one too.", "What a shell has below the lowest energy that is counted, as in the 2s bands of N, O and F, is left out, so its count can be short.", "Energies are from the valence-band top, and states are counted down to −12 eV, or −17 for Rb 4p. A shell may have gaps between its marks, so its centre is a mean and needn't be a level. Weight in a distant band can pull a mark far out, and the centre too.", "The shares of the highest filled and the lowest empty state are means over any states that are degenerate with them. Those within 0.3 eV can differ, since a flatter band nearby can outweigh that state.", "These states are calculated without spin–orbit coupling, which would split Rb 4p.", "The remaining notes are on the crystal's structure and ground state.", "In a wide-gap oxide of Ti, V, Nb, Ta, Mo or W, the gap in r²SCAN is typically 0 to 15% below the measured edge of absorption, by our tests."], "caution": "Some of these results are doubtful; see the notes after them.", "values": {"filled_shells": {"Rb 4p": {"electrons_per_atom": 6.0, "centre_eV": -9.74, "lower_mark_eV": -10.3, "upper_mark_eV": -9.3}, "Ti 3d": {"electrons_per_atom": 2.2, "centre_eV": -1.8, "lower_mark_eV": -2.8, "upper_mark_eV": -1.2}, "O 2p": {"electrons_per_atom": 5.1, "centre_eV": -1.15, "lower_mark_eV": -2.4, "upper_mark_eV": -0.2}}, "shares_within_0.3_eV_of_the_valence_band_top_percent": {"O 2p": 97, "the rest": 3}, "shares_within_0.3_eV_of_the_conduction_band_bottom_percent": {"O 2p": 2, "Ti 3d": 1, "the rest": 97}, "shares_of_the_highest_filled_state_percent": {"O 2p": 97, "the rest": 3}, "shares_of_the_lowest_empty_state_percent": {"O 2p": 1, "the rest": 99}}, "structure": {"cell": {"a": 6.847, "b": 9.621, "c": 11.651, "beta": 123.82}, "sites": [["Rb", "4e", 0.0954, 0.2102, 0.2186], ["Rb", "4e", 0.2954, 0.5248, 0.0485], ["Rb", "4e", 0.4553, 0.1518, 0.0746], ["Ti", "4e", 0.1834, 0.6398, 0.6309], ["O", "2a", 0, 0, 0], ["O", "4e", -0.0015, 0.2072, 0.4274], ["O", "4e", 0.2506, 0.5918, 0.7984], ["O", "4e", 0.449, 0.6679, 0.6356]], "relaxed_in": "r²SCAN", "starting_structure": "a calculated one from the Materials Project"}, "ground_state": {"method": "r²SCAN", "program": "our DFT code", "energy_above_hull_meV_per_atom": 0, "magnetic_order": "none"}, "notes_on_the_results": {"notes": ["The highest energy at which Rb 4p holds most of the states is −9.02 eV, and the next band begins 5.90 eV above that.", "The rest of the states lies in shells that aren't named, such as most elements' outer s, or in no orbital, as between the atoms. At the conduction-band bottom it is so large that the named shells are a poor description. Most metals' empty p shells aren't projected on, so their neighbours' counts and shares take in part of that weight.", "The remaining notes are on the crystal's structure and ground state.", "Learned potentials relaxed some other structures of this formula and put them higher, and DFT didn't calculate them, so one may still be lower."]}, "run_times": {"this_property": ["Our DFT code, r²SCAN single point with density of states (30 atoms, 36 k-points, 288-point k-mesh for the density of states): 3.2 min on 16 vCPUs (Intel Xeon)."]}}